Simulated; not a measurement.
{"subject": "Segregation of Cl in place of Sc to the coincidence interface of Al3Sc(111) with Ti(0001)", "series": ["Guests in place of Sc at the coincidence interface of Al3Sc(111) with Ti(0001), in which the guest changes", "Cl in place of Sc at the interfaces of Al3Sc (L12), in which the other material or the faces that meet changes"], "method": "Plane-wave PAW r²SCAN, at a cutoff of 360 eV, with no spin–orbit coupling, zero-point energy or entropy. The periodic cell has 120 sites and one guest for every 0.87 nm² of the interface, 10.0 Å from its images. Its size is fixed, and its second interface, whose atoms are held, is 14.2 Å away across the Al3Sc. The learned potential PET-MAD proposed forms at the interface from 24 starts. r²SCAN relaxed 1 of those forms, mostly the likeliest to be lowest. The perfect crystal, in a cell of 108 sites, was searched likewise. Throughout, the perfect crystal included, the guest replaces one Sc atom. It may prefer another sort of site, which isn't compared here. A guest beside a vacancy wasn't tried, and a large one may lie lower there. Nor was it tried on the sites of the Ti or inside that, where it may lie lower. Relaxations ran to 0.015 eV/Å, looser than the program's default, on 4 k-points with a Gaussian smearing of 0.25 eV. Each energy is a single point on 27 k-points, at a smearing of 0.15 eV, with a search for lower electronic states, extrapolated to no smearing. In those the program solves a few k-points and interpolates to the rest, which isn't its default, and the search's trials take a coarser mesh. The other cells' meshes are about as dense. The other methods are such single points on r²SCAN's lowest structures, scaled to their own volume of Al3Sc: PBEsol (390 eV, lengths × 0.9961) and RPBE (390 eV, lengths × 1.0128). Neighbours are an element's atoms up to 1.25 times as far as its nearest. A Bader charge is left out where the program warned that the basins are ill-defined. A segregation energy is a form's energy less that of the guest's lowest form in the perfect crystal, so a negative one means that the interface binds it. Whether the guest would dissolve or precipitate isn't tested.", "known_errors": "In our tests on 6 cases at interfaces, twice the area moved the lowest segregation energy by 0.04 eV on average (8% of the mean size, and at most 0.11 eV), and the change in the work of separation by 0.07 eV on average (8% of the mean size, and at most 0.18 eV). Harder searches on other potentials found a form over 0.05 eV lower, in the bulk or at the interface, in none of 20 random cases, and on the faces in 4 of 20. None of those tests had a compound wire or SiO2. ", "lab_check": "Too few measurements could be compared to pass or fail our segregation energies at interfaces. Against the only one, a loosely measured enthalpy at Al's interface with Al₂O₃, r²SCAN bound the guest too weakly, by 57% of the measured size.", "clean_interface": {"method": "r²SCAN", "surface_cells_of_wire_and_partner": [1, 4], "angle_between_their_shortest_lattice_vectors_deg": 0.0, "wire_strain_percent": 0, "partner_principal_strains_percent": [-1.6, -1.6], "wire_thickness_A": 14.2, "partner_thickness_A": 9.5, "wire_atoms_in_a_full_layer": 12, "wire_atoms_added_at_the_interface": 0, "wires_outer_layers": [{"atoms": 12, "spacing_from_the_partners_first_layer_A": 2.37}], "pairs_across_the_interface": {"Al-Ti": {"shortest_A": 2.79, "within_3.37_A": {"pairs_per_nm2": 31.1, "mean_A": 2.86}}, "Sc-Ti": {"shortest_A": 3.02, "within_3.96_A": {"pairs_per_nm2": 10.4, "mean_A": 3.02}}}, "work_of_separation_J_m2": 3.39, "work_of_parting_one_layer_within_the_wire_J_m2": 2.6, "found_by": "learned potentials' searches over translations and the number of the wire's formula units, with the lowest forms relaxed in r²SCAN. The orientation and termination were chosen, and the interface was kept sharp."}, "in_the_perfect_crystal": [{"form": "in place of Sc", "r²SCAN": {"site_without_the_guest": {"neighbours": "12 Al at a mean 2.89 Å", "Voronoi_volume_A3": 17.1}, "guest_to_neighbours_A": {"Al": [2.85, 2.85, 2.85, 2.85, 2.86, 2.86, 2.86, 2.86, 2.86, 2.86, 2.86, 2.86]}, "guest_Voronoi_volume_A3": 16.5, "largest_move_of_the_host_A": 0.04, "guest_Bader_charge_e": -1.07, "guest_Hirshfeld_moment_muB": 0.0}, "PBEsol": {"guest_Hirshfeld_moment_muB": 0.0}, "RPBE": {"guest_Hirshfeld_moment_muB": 0.0}}], "at_the_interface": [{"form": "in place of Sc, 0.4 Å from the plane", "such_places_per_nm2": 3.46, "r²SCAN": {"site_without_the_guest": {"neighbours": "9 Al at a mean 2.87 Å and 3 Ti at a mean 3.02 Å", "Voronoi_volume_A3": 17.4}, "guest_off_that_site_A": 0.87, "guest_to_neighbours_A": {"Ti": [2.38, 2.39, 2.39], "Al": [3.01, 3.01, 3.01, 3.01, 3.02, 3.02, 3.46, 3.47, 3.47]}, "guest_Voronoi_volume_A3": 16.9, "largest_move_of_the_host_A": 0.12, "guest_Hirshfeld_moment_muB": 0.0, "segregation_energy_eV": -2.77}, "PBEsol": {"guest_Hirshfeld_moment_muB": 0.0}, "RPBE": {"guest_Hirshfeld_moment_muB": 0.0}}], "lowest_form": {"segregation_energy_eV": {"r²SCAN": -2.77, "PBEsol": -2.45, "RPBE": -2.23}, "agreement": "The methods agree on the sign. In r²SCAN, PBEsol and RPBE the interface binds the guest. They span 0.54 eV, or 19% of the largest."}, "cohesion": {"method": "The cell is parted between its two materials by 13 Å of vacuum, with a dipole correction, and relaxed. The change in the work of separation is the guest's energy on the faces less that in its lowest form at the interface (Rice and Wang's measure), so a positive one strengthens it and a negative one embrittles it. This is ideal brittle parting, with no plasticity, and it matters only as far as the guest gathers there. r²SCAN relaxed 3 of the potential's forms on the faces. The two materials stay joined at the cell's second interface.", "lab_check": "This sort missed its lab check, of the sign of a guest's effect on adhesion. With the guest in the lowest form that counted on either face, r²SCAN (in some cases r²SCAN+rVV10) had the right sign in 12 of 13 cases where it lowers a measured adhesion, and in 6 of 11 where it raises one (3 of 11 before we found values on oxides' faces unsound, and stopped counting them). With the guest kept on the wire's face those were 9 of 13 and 9 of 11. Most of the measurements are loose, and a bare face can be far more reactive than a real one.", "doubts": ["Some of these results are doubtful; see the notes after them."], "with_the_guest_on_the_face_of_the_wire": {"form": "1.5 Å beyond the outermost plane of the face of Al3Sc, with one Sc site left empty 2.4 Å away", "r²SCAN": {"site_without_the_guest": {"neighbours": "9 Al at a mean 2.88 Å"}, "guest_off_that_site_A": 2.35, "guest_to_neighbours_A": {"Al": [2.36, 2.37]}, "largest_move_of_the_host_A": 0.21, "guest_Hirshfeld_moment_muB": 0.0, "change_in_work_function_eV": -0.05, "segregation_energy_eV": -3.28}, "PBEsol": {"guest_Hirshfeld_moment_muB": 0.0}, "RPBE": {"guest_Hirshfeld_moment_muB": 0.0}, "change_in_work_of_separation_eV_per_guest": {"r²SCAN": -0.5, "PBEsol": -0.17, "RPBE": -0.52}, "at_this_coverage": {"r²SCAN": {"J_m2": -0.09, "percent_of_the_clean_work": -2.7}}, "agreement": "The methods agree on the sign. In r²SCAN, PBEsol and RPBE it lowers the work of this parting, which isn't the easiest. They span 0.35 eV, or 67% of the largest."}, "with_the_guest_on_the_face_of_the_other_material": {"form": "1.9 Å beyond the outermost plane of the face of Ti, with one Sc site left empty on the other face", "r²SCAN": {"site_without_the_guest": {"neighbours": "9 Al at a mean 2.88 Å"}, "guest_to_neighbours_A": {"Ti": [2.5, 2.5, 2.5]}, "largest_move_of_the_host_A": 0.14, "guest_Hirshfeld_moment_muB": 0.15, "change_in_work_function_eV": 0.0, "segregation_energy_eV": -4.31}, "PBEsol": {"guest_Hirshfeld_moment_muB": 0.0}, "RPBE": {"guest_Hirshfeld_moment_muB": 0.1}, "change_in_work_of_separation_eV_per_guest": {"r²SCAN": -1.54, "PBEsol": -1.23, "RPBE": -1.47}, "at_this_coverage": {"r²SCAN": {"J_m2": -0.28, "percent_of_the_clean_work": -8.4}}, "agreement": "The methods agree on the sign. In r²SCAN, PBEsol and RPBE it lowers the work of separation of the interface. They span 0.31 eV, or 20% of the largest."}, "notes_on_the_results": {"doubts": ["In r²SCAN, PBEsol and RPBE, on the faces, the cell without the guest is magnetic, and the guest can change its moments.", "The clean Al3Sc parts more easily within itself, so this isn't where the joint would break, and its own atoms may also gain by staying on the other face."]}}, "structure": {"about": "The lowest form at the interface, relaxed in r²SCAN, in Å, from the guest outwards. The interface is normal to z.", "cell": [[8.669, 5.005, 0.0], [-8.669, 5.005, 0.0], [-2.89, 1.668, 23.633]], "atoms": "Cl 0.00 0.00 0.00; Ti 0.00 1.73 1.64; Ti 1.50 -0.87 1.64; Ti -1.51 -0.87 1.63; Al 1.45 2.52 -0.78; Al 2.91 -0.01 -0.78; Al -1.45 2.52 -0.78; Al -2.91 -0.01 -0.78; Al 1.46 -2.52 -0.78; Al -1.47 -2.52 -0.78; Al 1.42 -0.82 -3.05; Al 0.00 1.64 -3.05; Al -1.42 -0.82 -3.05; Ti 2.98 1.72 1.44; Ti -2.99 1.72 1.45; Ti 0.00 -3.45 1.44; Ti 1.48 0.85 3.80; Ti -1.49 0.85 3.80; Ti 0.00 -1.71 3.80; Sc 2.90 1.67 -3.18; Sc -2.91 1.68 -3.18; Sc 0.00 -3.36 -3.18; Ti 1.44 4.12 1.60; Ti -1.44 4.12 1.61; Ti 4.29 -0.82 1.61; Ti -4.29 -0.82 1.61; Ti -2.85 -3.31 1.61; Al 4.25 -2.45 -0.77; Al -4.25 -2.45 -0.77; Ti 2.89 -1.67 3.96; Ti 0.00 3.34 3.96; Ti -2.90 -1.67 3.96; Al 1.43 4.14 -3.16; Al 4.30 -0.84 -3.16; Al 2.87 -3.31 -3.16; Al -4.31 -0.84 -3.16; Al -2.88 -3.31 -3.16; Al 1.44 0.83 -5.51; Al -1.45 0.83 -5.51; Al 0.00 -1.67 -5.51; Sc 5.78 0.00 -0.88; Sc -5.78 0.00 -0.88; Ti 2.89 3.32 3.85; Ti 4.32 0.84 3.85; Ti -2.89 3.32 3.85; Ti -1.43 -4.16 3.85; Ti -4.32 0.84 3.85; Ti -5.82 1.69 1.60; Sc 0.00 3.33 -5.52; Sc 2.88 -1.67 -5.52; Sc -2.89 -1.67 -5.52; Ti 0.00 1.69 6.32; Ti 1.47 -0.85 6.32; Ti -1.47 -0.85 6.32; Ti 2.88 1.66 6.21; Ti -2.89 1.66 6.21; Ti 0.00 -3.33 6.21; Al 2.89 3.33 -5.54; Al 4.33 0.83 -5.54; Al -4.33 0.83 -5.54; Al 1.44 -4.17 -5.54; Ti 1.42 4.16 6.32; Ti 4.31 -0.86 6.32; Ti -1.42 4.15 6.33; Ti -4.32 -0.86 6.33; Ti -2.90 -3.31 6.33; Sc 0.00 0.00 -7.90; Al 7.24 -0.86 -3.16; Al 5.78 -1.68 -5.54; Ti -7.24 0.84 3.85; Al 1.44 2.50 -7.89; Al 2.88 0.00 -7.89; Al -1.45 2.50 -7.89; Al 1.44 -2.51 -7.89; Al -2.89 0.00 -7.89; Al -1.44 -2.51 -7.89; Al 8.67 -0.10 -0.77; Ti 1.45 0.84 8.55; Ti -1.46 0.84 8.55; Ti 0.00 -1.69 8.55; Ti -5.78 1.69 6.33; Al 7.22 0.83 -5.54; Al 4.33 2.50 -7.90; Al 4.33 -2.51 -7.90; Ti 0.00 3.33 8.75; Ti 2.89 -1.67 8.75; Ti -2.89 -1.67 8.75; Ti 2.88 3.32 8.55; Ti 4.32 0.84 8.55; Ti -2.89 3.32 8.55; Ti -4.33 0.84 8.55; Ti -1.44 -4.17 8.55; Sc 5.78 0.00 -7.92; Sc -5.78 0.00 -7.92; Al 0.00 1.64 -10.29; Al 1.42 -0.83 -10.29; Al -1.43 -0.83 -10.29; Sc 2.89 1.66 -10.26; Sc -2.90 1.66 -10.27; Sc 0.00 -3.34 -10.27; Sc 0.00 0.00 11.05; Al 4.35 -0.83 -10.29; Al 2.89 -3.36 -10.30; Al -4.36 -0.83 -10.29; Ti -7.24 0.84 8.55; Al 1.49 2.47 10.94; Al 2.88 0.05 10.94; Al -1.50 2.47 10.94; Al 1.39 -2.53 10.94; Al -2.89 0.05 10.94; Al -1.40 -2.53 10.94; Al 8.67 0.00 -7.90; Al 5.78 1.64 -10.30; Al 4.28 2.47 10.94; Al -4.29 2.47 10.94; Sc 5.77 0.00 11.05; Sc -5.78 0.00 11.05; Al 7.20 -0.83 -10.29; Al -7.21 -0.83 -10.29; Al -8.67 0.05 10.94"}, "run_times": ["relaxations with the learned potential PET-MAD, which propose the guest's sites, 3 runs (108 to 120 atoms): 71 to 102 s each on 16 vCPUs (Intel Xeon).", "r²SCAN relaxation, 10 runs (108 to 120 atoms): 44 to 1,641 s each on 8 vCPUs (AMD EPYC, Intel Xeon).", "r²SCAN single point, with a search for lower electronic states, in the DFT code, 4 runs (108 to 120 atoms): 188 to 1,560 s each on 8 vCPUs (AMD EPYC, Intel Xeon).", "PBEsol stresses of the perfect crystal, for its lattice, in the DFT code (4 atoms): 5 s on 16 vCPUs (AMD EPYC).", "PBEsol single point, with a search for lower electronic states, in the DFT code, 2 runs (108 atoms): 96 to 98 s each on 8 vCPUs (AMD EPYC).", "RPBE stresses of the perfect crystal, for its lattice, in the DFT code (4 atoms): 5 s on 16 vCPUs (AMD EPYC).", "RPBE single point, with a search for lower electronic states, in the DFT code, 2 runs (108 atoms): 78 to 106 s each on 8 vCPUs (AMD EPYC).", "PBEsol single point, with a search for lower electronic states, in the DFT code, 2 runs (120 atoms): 191 to 468 s each on 16 vCPUs (Intel Xeon).", "RPBE single point, with a search for lower electronic states, in the DFT code, 2 runs (120 atoms): 331 to 591 s each on 16 vCPUs (AMD EPYC, Intel Xeon).", "r²SCAN single point, with a search for lower electronic states, in the DFT code, 3 runs (120 atoms): 1,505 to 4,526 s each on 16 vCPUs (AMD EPYC, Intel Xeon).", "PBEsol single point, with a search for lower electronic states, in the DFT code, 3 runs (120 atoms): 45 to 58 s each on one H100.", "RPBE single point, with a search for lower electronic states, in the DFT code, 3 runs (120 atoms): 41 to 65 s each on one H100."]}